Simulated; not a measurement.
{"material": "amorphous SiO₂/largely crystalline HfO₂ with an oxide layer of 75% Pm and 25% Mg", "family": "dipole layers between amorphous silica and largely crystalline hafnia", "design": {"dopant": "Pm", "codopant": "Mg", "share": 25}, "added_cations_1e14_per_cm2": {"Mg": 1.81, "Pm": 5.44}, "method": "Learned potentials made this structure. NEP89 quenched the two films, and PET-MAD relaxed them, and then, with every mass set to 25 u, melted the middle of the stack at 5000 K, held it at 3200 K for 4.5 ps, cooled it to 1400 K in 9 ps and then to 100 K, and relaxed it. r²SCAN in our DFT code at 500 eV (PAW, Γ point, dipole correction) then relaxed it for up to 12 steps, towards 0.12 eV/Å. Atoms tagged 0 stayed where the potentials put them, and those tagged 2 moved as one body. The undoped stacks' and crystalline oxides' values were calculated beforehand in our DFT code, with the same PAW files. A threshold shift is the vacuum step of a blank, which is the same stack with a layer of HfO₂, less this stack's. The learned potential is poor for open 4f shells, so it melted La in place of Pm, and only the DFT relaxation tells the two apart. There Pm is trivalent, with its 4f electrons held in the core, so their levels are left out of the gap.", "check_against_measurements": "This method missed its check: for six elements, differences between mean shifts were 0.32 V off, where 0.25 was allowed and predicting no change gives 0.44. That supports a large change's direction, and not its size. The other quantities are unchecked. No measured shift was compared for Pm.", "limits": "There is no silicon channel, gate metal or fixed charge, and the layer was put at the interface by hand. The potentials have no explicit long-range electrostatics. PET-MAD's energies favour large dipoles more than r²SCAN's do, so it probably exaggerates differences between layers. The slab's free faces can set its gap. The melt's height is fixed by an assumed volume for each oxide, which the added thickness mostly repeats.", "note": "This is one small glass. Its step scatters from glass to glass by 0.6 to 1.2 V, depending on the layer, so only the mean of many is a prediction. A state's shares are as our DFT code divides it among the atoms, and another division would give other shares.", "caution": "Some of these results are doubtful; see the notes after them.", "zero_of_the_shifts": "The blank only adds HfO₂ to HfO₂, which should shift nothing, yet its vacuum step lies 0.26 ± 0.05 V from that of the stack with no layer, for an unknown cause. So the zero of these shifts is unsure by about that much, and those from the blank were mostly more negative than the measured ones.", "threshold_shift_of_all_cells_V": {"mean": -0.619, "standard_error": 0.078, "cells": 128, "mean_from_the_stack_with_no_layer": -0.355}, "r2SCAN": {"vacuum_step_hafnia_less_silica_eV": -1.822, "slab_gap_eV": 3.799, "highest_filled_state_shares": {"O": 0.96, "Si": 0.02, "Hf": 0.01, "Pm": 0.01, "Mg": 0.01}, "lowest_empty_state_shares": {"O": 0.39, "Si": 0.0, "Hf": 0.6, "Pm": 0.01, "Mg": 0.0}, "threshold_shift_V": 0.457, "largest_force_left_eV_per_angstrom": 0.101, "dopants": {"Mg": {"effective_coordination_number": 4.57, "oxygen_bond_angstrom": 2.009, "share_of_its_oxygens_on_Si": 0.5, "share_of_its_oxygens_on_Hf": 0.5}, "Pm": {"effective_coordination_number": 5.3, "oxygen_bond_angstrom": 2.384, "share_of_its_oxygens_on_Si": 0.3, "share_of_its_oxygens_on_Hf": 0.7}}, "Si_O_Si_bridges": 43, "oxygens_on_one_Si": 11, "O_O_bonds": 0}, "structure_from_the_learned_potentials": {"cell_angstrom": [10.5, 10.5, 29.0], "elements": "O O O O O Si Si O Si Si Si Si O O O O O O Si O O O Si O Si Si O Si Si O O O O O O Si O O O O Si O O O O Si Si Si O O O Si Si Si O O O O O O O Si O O O Si O O Si Si O O Hf O O O Hf Hf O O O O Hf O O Hf O O Hf O Hf O O O Hf O O O O O Hf Hf O O O O O O O Hf O O O O O O O Hf Hf Hf Hf O O O O O Hf O O Hf Hf O O Hf Hf O O Hf Hf O Hf Hf O O O Pm Pm O O Pm O Mg Pm O Mg O O Pm O O O O Pm", "tags": "0001110111010010110000111011001110100011000101001010110000100111100011111221121121211121112222111222211222222112111211222111222222121121121112211111111111111111111", "positions_angstrom": [[0.65, 7.372, 8.569], [7.923, 1.244, 8.798], [8.606, 9.774, 5.785], [4.184, 4.884, 10.707], [3.133, 0.184, 10.598], [8.02, 6.536, 9.894], [7.054, 9.508, 6.227], [8.412, 9.479, 12.714], [8.236, 2.798, 9.179], [5.466, 5.42, 11.57], [3.577, 5.791, 7.16], [1.426, 1.106, 13.118], [9.646, 9.429, 8.092], [1.666, 3.479, 5.233], [8.884, 7.91, 10.068], [0.365, 2.667, 7.331], [7.649, 7.408, 14.222], [2.936, 7.086, 10.825], [6.63, 6.561, 6.963], [2.725, 1.775, 6.854], [2.504, 6.864, 6.561], [7.392, 6.573, 8.407], [3.205, 9.464, 14.439], [1.012, 1.167, 11.518], [6.444, 2.622, 11.781], [6.426, 0.661, 8.535], [5.604, 0.206, 9.8], [10.255, 4.361, 10.703], [10.016, 9.482, 6.524], [9.395, 3.806, 5.46], [9.691, 3.025, 9.904], [9.169, 5.433, 10.161], [4.752, 8.858, 14.471], [0.58, 0.2, 6.341], [5.236, 1.47, 11.865], [1.262, 1.297, 7.344], [8.175, 3.65, 7.773], [7.003, 2.709, 5.534], [7.001, 3.055, 10.277], [6.723, 6.168, 10.841], [0.353, 3.848, 6.184], [1.536, 0.612, 8.773], [5.041, 6.431, 7.251], [2.625, 0.046, 13.311], [3.737, 4.37, 6.414], [3.785, 7.775, 12.059], [5.783, 1.675, 5.843], [3.136, 2.977, 5.849], [7.623, 2.21, 12.772], [4.432, 2.27, 5.116], [1.949, 2.555, 13.707], [7.929, 3.869, 6.186], [2.778, 5.574, 10.186], [1.553, 0.195, 10.324], [6.676, 9.743, 7.8], [6.801, 7.912, 6.058], [5.627, 1.62, 7.477], [6.175, 0.134, 5.401], [4.691, 9.089, 11.688], [0.434, 5.36, 6.801], [0.163, 8.031, 6.108], [10.202, 8.505, 9.312], [0.65, 9.332, 10.35], [5.934, 4.094, 12.405], [0.079, 0.737, 13.921], [0.928, 6.899, 7.014], [2.892, 5.455, 8.591], [7.207, 5.324, 6.076], [4.655, 0.121, 11.08], [8.885, 8.272, 13.581], [1.337, 4.84, 10.517], [2.725, 8.094, 13.253], [0.961, 7.292, 14.431], [1.531, 0.132, 21.871], [10.275, 8.237, 23.881], [7.71, 8.453, 17.21], [8.453, 6.99, 16.097], [3.278, 1.549, 22.355], [10.296, 1.484, 20.183], [6.792, 1.543, 20.204], [6.78, 0.179, 23.826], [0.343, 9.269, 19.373], [10.276, 6.797, 22.358], [9.701, 8.552, 15.112], [7.062, 5.526, 15.878], [8.655, 5.484, 19.742], [5.027, 7.912, 22.068], [2.043, 8.74, 15.476], [1.447, 0.47, 19.598], [9.035, 5.995, 17.85], [5.028, 9.385, 23.456], [8.538, 5.384, 21.872], [3.277, 0.18, 23.828], [8.524, 7.91, 22.07], [10.135, 4.322, 17.14], [3.987, 3.811, 19.062], [1.894, 5.61, 13.977], [6.774, 8.238, 23.884], [5.027, 2.663, 22.064], [6.779, 5.428, 23.827], [5.028, 4.135, 23.455], [1.485, 7.639, 19.676], [5.973, 9.369, 19.567], [10.28, 5.428, 23.831], [3.278, 5.43, 23.829], [3.278, 8.24, 23.882], [8.539, 0.132, 21.872], [1.53, 5.382, 21.872], [10.28, 0.178, 23.829], [8.563, 2.259, 19.25], [8.66, 2.892, 17.331], [8.528, 2.661, 22.069], [3.341, 6.78, 20.222], [8.596, 0.472, 18.301], [10.279, 5.893, 15.56], [1.527, 7.91, 22.071], [6.809, 6.629, 20.188], [3.021, 5.154, 17.878], [3.276, 6.8, 22.357], [6.775, 6.799, 22.358], [1.528, 9.385, 23.457], [2.963, 9.188, 19.221], [7.187, 4.015, 19.559], [3.222, 1.306, 20.246], [5.032, 0.136, 21.871], [10.28, 2.988, 23.879], [8.528, 9.384, 23.457], [6.776, 2.989, 23.88], [1.53, 2.66, 22.067], [1.53, 4.134, 23.456], [0.69, 4.088, 13.917], [3.28, 2.988, 23.881], [8.027, 0.81, 15.188], [5.434, 4.868, 19.853], [6.777, 1.551, 22.356], [10.157, 6.848, 20.255], [5.546, 2.183, 15.55], [8.531, 4.134, 23.456], [5.073, 0.671, 19.698], [1.607, 0.683, 17.636], [4.7, 7.948, 19.04], [10.279, 1.547, 22.355], [5.029, 5.385, 21.87], [9.835, 3.967, 19.29], [4.832, 6.568, 12.587], [9.944, 0.416, 16.236], [3.447, 2.306, 16.315], [1.545, 3.862, 17.385], [10.115, 4.1, 12.292], [7.399, 3.193, 15.094], [4.526, 8.374, 17.15], [2.891, 9.606, 17.155], [6.028, 10.291, 16.031], [3.793, 4.89, 16.134], [8.708, 0.719, 13.268], [1.744, 6.726, 17.991], [10.091, 3.263, 15.349], [5.114, 6.634, 15.278], [10.128, 7.383, 12.969], [4.792, 0.854, 17.812], [3.559, 0.154, 15.601], [4.996, 6.063, 18.31], [8.375, 9.072, 19.464]]}, "structure_after_r2SCAN": {"cell_angstrom": [10.5, 10.5, 29.0], "elements": "O O O O O Si Si O Si Si Si Si O O O O O O Si O O O Si O Si Si O Si Si O O O O O O Si O O O O Si O O O O Si Si Si O O O Si Si Si O O O O O O O Si O O O Si O O Si Si O O Hf O O O Hf Hf O O O O Hf O O Hf O O Hf O Hf O O O Hf O O O O O Hf Hf O O O O O O O Hf O O O O O O O Hf Hf Hf Hf O O O O O Hf O O Hf Hf O O Hf Hf O O Hf Hf O Hf Hf O O O Pm Pm O O Pm O Mg Pm O Mg O O Pm O O O O Pm", "tags": "0001110111010010110000111011001110100011000101001010110000100111100011111221121121211121112222111222211222222112111211222111222222121121121112211111111111111111111", "positions_angstrom": [[0.65, 7.372, 8.569], [7.923, 1.244, 8.798], [8.606, 9.774, 5.785], [4.191, 4.886, 10.693], [3.106, 0.336, 10.633], [8.038, 6.53, 9.88], [7.054, 9.508, 6.227], [8.384, 9.569, 12.589], [8.243, 2.794, 9.176], [5.47, 5.432, 11.544], [3.577, 5.791, 7.16], [1.313, 1.081, 13.157], [9.646, 9.429, 8.092], [1.666, 3.479, 5.233], [8.897, 7.904, 10.064], [0.365, 2.667, 7.331], [7.53, 7.574, 14.187], [2.949, 7.089, 10.757], [6.63, 6.561, 6.963], [2.725, 1.775, 6.854], [2.504, 6.864, 6.561], [7.392, 6.573, 8.407], [3.134, 9.437, 14.327], [0.911, 1.183, 11.548], [6.46, 2.656, 11.825], [6.426, 0.661, 8.535], [5.571, 0.255, 9.785], [10.265, 4.341, 10.641], [10.016, 9.482, 6.524], [9.395, 3.806, 5.46], [9.72, 3.006, 9.842], [9.176, 5.411, 10.105], [4.71, 8.908, 14.321], [0.58, 0.2, 6.341], [5.271, 1.478, 11.896], [1.262, 1.297, 7.344], [8.175, 3.65, 7.773], [7.003, 2.709, 5.534], [7.048, 3.048, 10.323], [6.747, 6.166, 10.842], [0.353, 3.848, 6.184], [1.536, 0.612, 8.773], [5.041, 6.431, 7.251], [2.468, -0.032, 13.218], [3.737, 4.37, 6.414], [3.788, 7.791, 11.976], [5.783, 1.675, 5.843], [3.136, 2.977, 5.849], [7.6, 2.295, 12.885], [4.432, 2.27, 5.116], [1.907, 2.502, 13.778], [7.929, 3.869, 6.186], [2.779, 5.562, 10.174], [1.522, 0.244, 10.345], [6.676, 9.743, 7.8], [6.801, 7.912, 6.058], [5.627, 1.62, 7.477], [6.175, 0.134, 5.401], [4.653, 9.116, 11.591], [0.434, 5.36, 6.801], [0.163, 8.031, 6.108], [10.214, 8.512, 9.313], [0.665, 9.346, 10.351], [5.91, 4.122, 12.406], [0.006, 0.748, 14.03], [0.928, 6.899, 7.014], [2.892, 5.455, 8.591], [7.207, 5.324, 6.076], [4.634, 0.18, 11.067], [8.794, 8.318, 13.428], [1.346, 4.818, 10.488], [2.699, 8.082, 13.141], [0.928, 7.303, 14.2], [1.507, 0.112, 21.688], [10.252, 8.217, 23.698], [8.222, 8.546, 17.169], [8.548, 6.985, 15.952], [3.254, 1.529, 22.171], [10.312, 1.51, 20.036], [6.735, 1.551, 20.03], [6.756, 0.159, 23.643], [0.333, 9.258, 19.246], [10.252, 6.777, 22.174], [9.697, 8.569, 14.898], [7.11, 5.544, 15.698], [8.611, 5.476, 19.565], [5.003, 7.892, 21.884], [2.035, 8.676, 15.385], [1.415, 0.474, 19.41], [8.967, 5.914, 17.676], [5.004, 9.365, 23.273], [8.515, 5.363, 21.689], [3.254, 0.16, 23.644], [8.501, 7.889, 21.887], [10.125, 4.315, 17.008], [3.994, 3.778, 18.715], [1.792, 5.624, 13.691], [6.75, 8.218, 23.701], [5.003, 2.643, 21.881], [6.755, 5.408, 23.643], [5.004, 4.115, 23.272], [1.48, 7.61, 19.502], [6.021, 9.349, 19.396], [10.257, 5.408, 23.648], [3.254, 5.41, 23.646], [3.255, 8.219, 23.699], [8.515, 0.112, 21.689], [1.506, 5.362, 21.689], [10.256, 0.157, 23.646], [8.539, 2.267, 19.129], [8.598, 2.918, 17.231], [8.504, 2.64, 21.886], [3.339, 6.776, 20.062], [8.612, 0.477, 18.277], [10.355, 6.024, 15.505], [1.503, 7.89, 21.888], [6.767, 6.632, 19.998], [3.043, 5.174, 17.544], [3.252, 6.78, 22.173], [6.751, 6.779, 22.174], [1.504, 9.365, 23.274], [2.976, 9.131, 19.016], [7.137, 4.016, 19.415], [3.204, 1.278, 20.07], [5.009, 0.116, 21.688], [10.256, 2.968, 23.696], [8.504, 9.364, 23.273], [6.752, 2.969, 23.697], [1.507, 2.64, 21.884], [1.506, 4.114, 23.273], [0.658, 4.068, 13.829], [3.256, 2.968, 23.698], [7.945, 0.756, 15.22], [5.369, 4.839, 19.646], [6.753, 1.53, 22.173], [10.112, 6.857, 20.066], [5.47, 2.174, 15.501], [8.507, 4.114, 23.273], [5.056, 0.625, 19.523], [1.516, 0.658, 17.453], [4.734, 7.94, 18.865], [10.255, 1.527, 22.172], [5.005, 5.365, 21.687], [9.834, 3.975, 19.155], [4.839, 6.605, 12.545], [9.739, -0.01, 16.268], [3.378, 2.263, 16.2], [1.58, 3.847, 17.01], [10.102, 4.04, 12.216], [7.398, 3.176, 15.154], [4.677, 8.39, 16.959], [2.92, 9.637, 17.015], [5.852, 10.412, 15.784], [3.825, 5.052, 15.813], [8.663, 0.758, 13.333], [1.699, 6.648, 17.847], [9.817, 3.51, 15.167], [5.241, 6.722, 15.097], [9.965, 7.333, 12.822], [4.652, 0.756, 17.652], [3.483, 0.179, 15.432], [4.963, 6.059, 18.126], [8.42, 9.081, 19.402]]}, "notes_on_the_results": {"known_limit": "Where our DFT code holds a lanthanide's 4f shell in the core, it uses pslibrary's PAW files with an added f projector. That projector was set by agreement with VASP, so a repeat in VASP isn't wholly independent. "}, "run_times": ["melt and quench of 2 cells with the learned potential PET-MAD, 64 runs (163 atoms): 2,687 to 6,973 s each on 4 vCPUs (AMD EPYC, Intel Xeon).", "r²SCAN relaxation in our DFT code, 128 runs (163 atoms): 160 to 1,145 s each on 16 vCPUs (AMD EPYC, Intel Xeon).", "HSE06 single point in our DFT code, 4 runs (163 atoms): 549 to 961 s each on 16 vCPUs (AMD EPYC, Intel Xeon)."]}